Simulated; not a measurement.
{"material": "amorphous SiO₂/largely crystalline HfO₂ with an oxide layer of 50% Gd and 50% Ge", "family": "dipole layers between amorphous silica and largely crystalline hafnia", "design": {"dopant": "Ge", "codopant": "Gd", "share": 50}, "added_cations_1e14_per_cm2": {"Gd": 3.63, "Ge": 3.63}, "method": "Learned potentials made this structure. NEP89 quenched the two films, and PET-MAD relaxed them, and then, with every mass set to 25 u, melted the middle of the stack at 5000 K, held it at 3200 K for 4.5 ps, cooled it to 1400 K in 9 ps and then to 100 K, and relaxed it. r²SCAN in VASP at 420 eV (PAW, Γ point, dipole correction) then relaxed it for up to 12 steps, towards 0.12 eV/Å. Atoms tagged 0 stayed where the potentials put them, and those tagged 2 moved as one body. A threshold shift is the vacuum step of a blank, which is the same stack with a layer of HfO₂, less this stack's. The learned potential is poor for open 4f shells, so it melted Y in place of Gd, and only the DFT relaxation tells the two apart. There Gd is trivalent, with its 4f electrons held in the core, so their levels are left out of the gap. Our DFT code has no PAW file of Eu, Gd or Yb with 4f in the core, so VASP calculated these cells. The undoped ones are our DFT code's.", "check_against_measurements": "This method missed its check: for six elements, differences between mean shifts were 0.32 V off, where 0.25 was allowed and predicting no change gives 0.44. That supports a large change's direction, and not its size. The other quantities are unchecked. Measured with Gd alone, in other stacks: about −0.35 V from a cap of unknown dose, though +0.11 V without the gate's silicon overlayer (Caraveo-Frescas et al., Applied Physics Letters, 2012). No measured shift was compared for Ge.", "limits": "There is no silicon channel, gate metal or fixed charge, and the layer was put at the interface by hand. The potentials have no explicit long-range electrostatics. PET-MAD's energies favour large dipoles more than r²SCAN's do, so it probably exaggerates differences between layers. The slab's free faces can set its gap. The melt's height is fixed by an assumed volume for each oxide, which the added thickness mostly repeats.", "note": "This is one small glass. Its step scatters from glass to glass by 0.6 to 1.2 V, depending on the layer, so only the mean of many is a prediction. A state's shares are of its weight inside VASP's PAW spheres, and another division would give other shares.", "zero_of_the_shifts": "The blank only adds HfO₂ to HfO₂, which should shift nothing, yet its vacuum step lies 0.26 ± 0.05 V from that of the stack with no layer, for an unknown cause. So the zero of these shifts is unsure by about that much, and those from the blank were mostly more negative than the measured ones.", "threshold_shift_of_all_cells_V": {"mean": -0.28, "standard_error": 0.069, "cells": 125, "mean_from_the_stack_with_no_layer": -0.024}, "r2SCAN": {"vacuum_step_hafnia_less_silica_eV": -0.838, "slab_gap_eV": 4.164, "highest_filled_state_shares": {"O": 0.95, "Si": 0.0, "Hf": 0.03, "Gd": 0.02, "Ge": 0.0}, "lowest_empty_state_shares": {"O": 0.31, "Si": 0.03, "Hf": 0.22, "Gd": 0.28, "Ge": 0.16}, "threshold_shift_V": 0.041, "largest_force_left_eV_per_angstrom": 0.053, "dopants": {"Gd": {"effective_coordination_number": 5.2, "oxygen_bond_angstrom": 2.312, "share_of_its_oxygens_on_Si": 0.5, "share_of_its_oxygens_on_Hf": 0.45}, "Ge": {"effective_coordination_number": 4.36, "oxygen_bond_angstrom": 1.796, "share_of_its_oxygens_on_Si": 0.29, "share_of_its_oxygens_on_Hf": 0.47}}, "Si_O_Si_bridges": 41, "oxygens_on_one_Si": 14, "O_O_bonds": 0}, "structure_from_the_learned_potentials": {"cell_angstrom": [10.5, 10.5, 29.0], "elements": "O Si O O Si O O O Si O O O Si Si O O Si O O Si Si Si O O O O O O O Si Si O O Si O Si Si O Si O O O O O O O Si O O Si O Si O Si O Si O O O Si O O O Si O O Si Si O O O O O O Hf O O Hf O Hf O Hf O O Hf O O O O O O Hf O O Hf Hf O O Hf O Hf O O O O O O Hf Hf Hf O Hf O Hf Hf O Hf O O O O Hf O O O Hf Hf O O Hf O O O Hf O O Hf O O O Hf O O O O O O Gd Gd Ge O O O O O Ge Ge Gd O O O O Gd O Ge O", "tags": "1110100111100111100000000110110111001101000010001111101001101001000010112221222212112121221121211111221121111122211211221122122112221211122212211111111111111111111111", "positions_angstrom": [[0.846, 9.052, 12.364], [7.985, 8.031, 12.283], [5.972, 6.17, 9.209], [5.727, 4.44, 7.391], [1.919, 8.838, 13.528], [9.86, 3.636, 5.992], [4.069, 10.345, 7.73], [7.509, 8.146, 10.69], [0.096, 8.19, 11.24], [6.968, 3.867, 9.81], [3.035, 1.568, 9.682], [3.89, 1.062, 5.388], [5.192, 7.603, 6.176], [5.595, 1.16, 11.214], [10.371, 2.285, 13.828], [3.171, 5.865, 9.279], [1.532, 6.008, 9.407], [2.062, 2.992, 5.74], [9.553, 6.292, 6.15], [6.739, 4.906, 8.549], [4.602, 10.347, 6.185], [10.162, 10.208, 6.618], [0.714, 2.523, 7.928], [4.682, 3.587, 5.304], [3.867, 2.398, 7.646], [3.408, 8.457, 12.802], [2.126, 1.855, 12.227], [0.279, 1.008, 5.82], [8.891, 2.176, 9.351], [8.493, 8.663, 9.469], [3.622, 2.554, 6.027], [9.481, 7.357, 12.095], [2.713, 4.377, 13.076], [3.966, 9.071, 11.331], [6.201, 0.14, 6.352], [4.479, 6.776, 9.019], [5.306, 8.835, 16.628], [0.608, 1.383, 10.375], [4.22, 1.172, 8.672], [0.956, 4.717, 10.153], [7.399, 4.626, 5.416], [4.439, 8.884, 5.478], [8.222, 4.952, 7.863], [5.248, 6.187, 5.381], [5.548, 1.204, 9.569], [1.017, 6.368, 7.857], [5.783, 4.693, 5.799], [9.318, 7.638, 8.485], [7.153, 7.089, 13.29], [7.175, 5.996, 14.534], [1.638, 7.697, 17.93], [2.137, 0.995, 10.85], [7.123, 1.728, 11.484], [8.778, 4.847, 6.316], [2.671, 9.966, 10.893], [7.301, 9.563, 6.855], [8.658, 9.953, 6.076], [8.966, 3.384, 11.715], [2.642, 2.163, 14.789], [10.303, 7.266, 7.241], [5.21, 10.102, 11.598], [10.142, 0.188, 8.172], [4.367, 7.405, 7.546], [8.0, 2.837, 10.55], [7.586, 9.566, 8.458], [0.325, 8.695, 6.587], [10.347, 1.604, 8.939], [0.586, 2.57, 6.312], [4.603, 2.139, 11.997], [6.732, 8.081, 6.453], [9.75, 9.261, 10.342], [1.135, 7.302, 10.377], [8.958, 9.362, 21.682], [5.458, 6.64, 21.881], [1.959, 8.114, 23.267], [7.373, 7.798, 19.762], [3.7, 1.718, 23.691], [0.205, 0.277, 22.161], [5.451, 4.11, 21.685], [0.205, 5.526, 22.168], [8.034, 4.745, 14.019], [5.46, 8.113, 23.272], [1.944, 2.387, 18.055], [1.702, 10.158, 14.457], [7.206, 0.276, 22.168], [1.697, 7.622, 14.554], [7.204, 1.715, 23.696], [7.559, 6.437, 16.042], [0.208, 9.409, 23.634], [1.956, 6.639, 21.879], [7.101, 3.262, 16.117], [8.728, 3.607, 19.526], [1.955, 1.39, 21.875], [5.135, 10.248, 17.583], [8.952, 2.862, 23.272], [3.44, 6.414, 17.948], [3.872, 7.986, 19.309], [3.739, 2.736, 19.768], [7.058, 1.725, 17.273], [4.023, 7.863, 16.402], [1.952, 2.862, 23.268], [7.211, 9.409, 23.644], [0.118, 2.741, 19.748], [6.834, 2.682, 19.192], [3.708, 6.97, 23.691], [3.774, 0.003, 20.005], [2.037, 10.342, 18.018], [5.376, 4.032, 19.573], [0.207, 1.179, 18.325], [3.596, 1.249, 18.367], [0.204, 1.715, 23.692], [3.706, 5.526, 22.166], [8.957, 6.64, 21.88], [2.118, 9.075, 19.578], [1.865, 3.813, 19.567], [8.955, 1.393, 21.879], [5.185, 4.045, 16.035], [4.97, 2.446, 17.377], [3.71, 9.412, 23.642], [0.209, 6.967, 23.695], [8.882, 2.027, 18.02], [9.082, 8.982, 19.609], [5.463, 9.36, 21.686], [5.456, 1.389, 21.882], [7.138, 5.141, 20.029], [8.959, 8.113, 23.269], [7.205, 5.525, 22.169], [8.775, 4.788, 18.039], [3.622, 5.304, 19.864], [3.705, 0.276, 22.165], [7.196, 4.158, 23.646], [1.962, 9.361, 21.681], [0.281, 0.018, 20.069], [5.452, 2.864, 23.27], [7.255, 10.377, 19.911], [0.347, 0.907, 16.22], [5.766, 9.068, 19.551], [8.946, 4.112, 21.688], [7.21, 6.966, 23.696], [1.952, 4.111, 21.685], [7.518, 6.341, 18.07], [0.198, 4.158, 23.642], [3.701, 4.161, 23.643], [0.13, 5.268, 20.074], [7.626, 0.834, 15.356], [9.619, 9.905, 17.941], [0.393, 7.937, 20.063], [3.452, 6.248, 14.382], [8.117, 2.696, 13.923], [3.539, 2.791, 13.33], [5.559, 5.651, 14.676], [9.41, 7.282, 18.172], [3.449, 5.168, 16.232], [4.968, 3.06, 14.354], [6.232, 8.083, 17.725], [7.734, 9.648, 14.782], [0.4, 6.555, 18.842], [0.669, 3.6, 11.949], [5.48, 5.298, 17.912], [9.137, 8.839, 15.312], [4.343, 7.946, 10.236], [1.638, 5.32, 18.176], [0.452, 9.066, 16.336], [7.866, 9.517, 12.999], [1.089, 1.386, 14.732], [6.087, 9.124, 15.245]]}, "structure_after_r2SCAN": {"cell_angstrom": [10.5, 10.5, 29.0], "elements": "O Si O O Si O O O Si O O O Si Si O O Si O O Si Si Si O O O O O O O Si Si O O Si O Si Si O Si O O O O O O O Si O O Si O Si O Si O Si O O O Si O O O Si O O Si Si O O O O O O Hf O O Hf O Hf O Hf O O Hf O O O O O O Hf O O Hf Hf O O Hf O Hf O O O O O O Hf Hf Hf O Hf O Hf Hf O Hf O O O O Hf O O O Hf Hf O O Hf O O O Hf O O Hf O O O Hf O O O O O O Gd Gd Ge O O O O O Ge Ge Gd O O O O Gd O Ge O", "tags": "1110100111100111100000000110110111001101000010001111101001101001000010112221222212112121221121211111221121111122211211221122122112221211122212211111111111111111111111", "positions_angstrom": [[0.914, 8.916, 12.33], [8.078, 7.856, 12.146], [5.967, 6.157, 9.211], [5.727, 4.44, 7.391], [2.079, 8.684, 13.4], [9.86, 3.636, 5.992], [4.069, 10.345, 7.73], [7.53, 8.027, 10.599], [0.154, 8.142, 11.158], [6.981, 3.862, 9.804], [3.02, 1.544, 9.65], [3.89, 1.062, 5.388], [5.192, 7.603, 6.176], [5.66, 1.15, 11.131], [10.499, 2.087, 13.722], [3.201, 5.834, 9.269], [1.566, 5.99, 9.375], [2.062, 2.992, 5.74], [9.553, 6.292, 6.15], [6.739, 4.906, 8.549], [4.602, 10.347, 6.185], [10.162, 10.208, 6.618], [0.714, 2.523, 7.928], [4.682, 3.587, 5.304], [3.867, 2.398, 7.646], [3.555, 8.351, 12.675], [2.186, 1.844, 12.194], [0.279, 1.008, 5.82], [8.866, 2.153, 9.256], [8.504, 8.658, 9.447], [3.622, 2.554, 6.027], [9.569, 7.191, 11.911], [2.943, 4.32, 13.018], [4.044, 9.08, 11.263], [6.201, 0.14, 6.352], [4.479, 6.776, 9.019], [5.584, 8.546, 16.396], [0.609, 1.353, 10.364], [4.22, 1.172, 8.672], [0.98, 4.716, 10.138], [7.399, 4.626, 5.416], [4.439, 8.884, 5.478], [8.222, 4.952, 7.863], [5.248, 6.187, 5.381], [5.591, 1.19, 9.493], [1.017, 6.368, 7.857], [5.783, 4.693, 5.799], [9.318, 7.638, 8.485], [7.29, 6.873, 13.133], [7.465, 5.756, 14.345], [2.008, 7.382, 17.692], [2.142, 0.978, 10.832], [7.189, 1.693, 11.418], [8.778, 4.847, 6.316], [2.717, 9.964, 10.901], [7.301, 9.563, 6.855], [8.658, 9.953, 6.076], [9.073, 3.314, 11.595], [2.786, 2.077, 14.697], [10.303, 7.266, 7.241], [5.282, 10.107, 11.548], [10.142, 0.188, 8.172], [4.367, 7.405, 7.546], [8.038, 2.823, 10.483], [7.586, 9.566, 8.458], [0.325, 8.695, 6.587], [10.347, 1.604, 8.939], [0.586, 2.57, 6.312], [4.632, 2.166, 11.792], [6.732, 8.081, 6.453], [9.758, 9.244, 10.341], [1.232, 7.326, 10.285], [9.331, 9.019, 21.38], [5.832, 6.296, 21.579], [2.332, 7.77, 22.965], [7.724, 7.49, 19.47], [4.074, 1.374, 23.389], [0.578, -0.066, 21.859], [5.825, 3.767, 21.383], [0.578, 5.183, 21.866], [8.415, 4.581, 13.822], [5.834, 7.769, 22.97], [2.298, 2.075, 17.801], [1.982, 10.028, 14.292], [7.58, -0.068, 21.866], [1.897, 7.444, 14.405], [7.578, 1.372, 23.394], [7.851, 6.237, 15.826], [0.582, 9.065, 23.332], [2.33, 6.296, 21.577], [7.4, 3.038, 15.899], [9.137, 3.368, 19.246], [2.328, 1.046, 21.573], [5.39, 9.931, 17.345], [9.326, 2.519, 22.97], [3.795, 6.103, 17.746], [4.223, 7.681, 19.058], [4.096, 2.416, 19.508], [7.44, 1.507, 17.081], [4.324, 7.55, 16.153], [2.326, 2.518, 22.966], [7.585, 9.066, 23.342], [0.498, 2.44, 19.501], [7.248, 2.394, 18.987], [4.081, 6.626, 23.389], [4.119, -0.316, 19.726], [2.359, 10.041, 17.751], [5.75, 3.687, 19.295], [0.547, 0.899, 18.096], [3.936, 0.932, 18.112], [0.578, 1.371, 23.39], [4.08, 5.183, 21.864], [9.331, 6.296, 21.578], [2.451, 8.767, 19.3], [2.241, 3.482, 19.297], [9.328, 1.049, 21.577], [5.464, 3.766, 15.844], [5.351, 2.18, 17.222], [4.084, 9.068, 23.34], [0.583, 6.623, 23.393], [9.266, 1.823, 17.768], [9.418, 8.659, 19.339], [5.837, 9.016, 21.384], [5.83, 1.045, 21.58], [7.503, 4.839, 19.743], [9.333, 7.77, 22.967], [7.579, 5.181, 21.867], [9.133, 4.547, 17.752], [4.004, 4.97, 19.591], [4.079, -0.068, 21.863], [7.569, 3.814, 23.344], [2.336, 9.017, 21.379], [0.666, -0.316, 19.787], [5.826, 2.52, 22.968], [7.595, 10.057, 19.631], [0.566, 0.643, 16.039], [6.1, 8.768, 19.278], [9.32, 3.768, 21.386], [7.583, 6.622, 23.394], [2.326, 3.767, 21.383], [7.85, 6.061, 17.821], [0.571, 3.814, 23.34], [4.075, 3.817, 23.341], [0.439, 4.941, 19.781], [7.874, 0.569, 15.24], [9.868, 9.673, 17.723], [0.737, 7.616, 19.798], [3.766, 6.122, 14.232], [8.264, 2.48, 13.771], [3.688, 2.699, 13.242], [5.881, 5.303, 14.49], [9.774, 7.022, 17.862], [3.775, 4.902, 16.032], [5.197, 2.729, 14.203], [6.534, 7.793, 17.471], [7.97, 9.411, 14.611], [0.742, 6.247, 18.566], [0.735, 3.653, 12.0], [5.841, 4.997, 17.666], [9.392, 8.586, 15.05], [4.39, 7.985, 10.147], [2.01, 5.013, 17.951], [0.704, 8.766, 16.145], [8.013, 9.348, 12.83], [1.28, 1.214, 14.577], [6.32, 8.864, 15.002]]}, "run_times": ["melt and quench of 2 cells with the learned potential PET-MAD, 64 runs (166 atoms): 2,104 to 4,694 s each on 4 vCPUs (AMD EPYC, Intel Xeon).", "r²SCAN relaxation in VASP, 128 runs (166 atoms): 551 to 18,823 s each on 16 vCPUs (AMD EPYC, Intel Xeon).", "HSE06 single point in VASP, 4 runs (166 atoms): 1,430 to 2,333 s each on 16 vCPUs (AMD EPYC, Intel Xeon)."]}